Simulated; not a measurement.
{"formula": "CH5N5O6PbS", "space_group": "P-1", "property": "effective masses", "method": {"name": "r²SCAN+rVV10 without spin–orbit coupling or phonons, as the bare bands' conductivity masses, averaged over each edge's carriers at 300 K", "program": "The DFT code and BoltzTraP2 26.3.1"}, "notes": ["A carrier's mass is the harmonic mean over directions.", "The distance to the next band is the least at one k-point, among the states within 0.1 eV of the edge.", "A density-of-states mass gives the effective density of states at 300 K, and can lie under the conductivity mass where a band isn't parabolic.", "Spin–orbit coupling on its heavy atoms can change the masses markedly.", "Values are capped at 50 mₑ. A heavier mass is only rough, and the interpolation's noise can make it far too light.", "Coordinates of k are in the reciprocal axes of the conventional cell.", "The remaining notes are on the crystal's structure and ground state.", "The gap in r²SCAN+rVV10 is typically 20 to 30% too narrow, by our tests."], "caution": "Some of these results are doubtful; see the notes after them.", "values": {"electron_mass_mₑ": 8.4, "electron_masses_by_direction_mₑ": {"at 18° from [110]": 5.7, "at 2° from [1−10]": 8.9, "at 3° from the normal to the ab plane": 14}, "electron_density_of_states_mass_mₑ": 5.4, "effective_density_of_conduction_states_at_300_K_per_cm3": 3.2e+20, "conduction_bottom_at": "Γ", "distance_to_the_next_conduction_band_eV": 0.05, "hole_mass_mₑ": 8.3, "hole_masses_by_direction_mₑ": {"along a": 3.4, "at 20° from the normal to the ab plane": 18, "at 23° from b": "over 50"}, "hole_density_of_states_mass_mₑ": 7.2, "effective_density_of_valence_states_at_300_K_per_cm3": 4.8e+20, "valence_top_at": "zone-boundary point k = (0.5, 0.5, 0.5)", "distance_to_the_next_valence_band_eV": 0.14}, "structure": {"cell": {"a": 5.226, "b": 7.063, "c": 12.339, "alpha": 75.2, "beta": 89.13, "gamma": 79.36}, "sites": [["Pb", "2i", 0.1538, 0.5018, 0.3141], ["C", "2i", -0.0023, 0.7892, 0.8519], ["N", "2i", 0.0047, 0.1658, 0.3464], ["N", "2i", 0.086, 0.8691, 0.7515], ["N", "2i", 0.0968, 0.8256, 0.9408], ["N", "2i", 0.3868, 0.2018, 0.551], ["N", "2i", 0.3925, 0.2952, 0.8106], ["H", "2i", 0.043, 0.7584, 0.0177], ["H", "2i", 0.1465, 0.8258, 0.6008], ["H", "2i", 0.1513, 0.05, 0.3824], ["H", "2i", 0.2254, 0.9187, 0.9336], ["H", "2i", 0.225, 0.9552, 0.7436], ["S", "2i", 0.2411, 0.3524, 0.1302], ["O", "2i", 0.1437, 0.2541, 0.546], ["O", "2i", 0.2023, 0.2128, 0.8422], ["O", "2i", 0.3511, 0.4601, 0.7353], ["O", "2i", 0.3844, 0.779, 0.1512], ["O", "2i", 0.4865, 0.7491, 0.5368], ["O", "2i", 0.5029, 0.1032, 0.6406]], "relaxed_in": "r²SCAN+rVV10", "starting_structure": "a calculated one from the Materials Cloud three-dimensional crystals database, as copied in the data set Massive Atomic Diversity"}, "ground_state": {"method": "r²SCAN+rVV10", "program": "dft", "energy_above_hull_meV_per_atom": 519, "magnetic_order": "none"}, "notes_on_the_results": {"notes": ["Holes, whose edge lies at the zone-boundary point k = (0.5, 0.5, 0.5): 3.35 mₑ along a, 17.6 at 20° from the normal to the ab plane and 140 at 23° from b, with a harmonic mean of 8.29. Their density-of-states mass, with all bands and valleys, is 7.19 mₑ. At the edge's own wavevector, the next band lies 0.16 eV lower. Among the states within 0.1 eV of the edge, that vertical distance falls to about 0.14 eV."], "on_the_method": {"known_error": "We have no test on bands as narrow as its electrons' and holes', whose masses depend strongly on the functional, and whose real carriers often hop as small polarons."}}, "run_times": {"this_property": ["r²SCAN+rVV10 single point with band energies, 5 runs (38 atoms, 24 k-points): from 10 s (bands at 28 k-points) to 34 s (bands at 298 k-points) on 16 vCPUs, summing to 1.7 min.", "BoltzTraP2, band interpolation and Boltzmann transport (38 atoms, 7 bands, 360 irreducible k-points): 10 s on 4 vCPUs (AMD EPYC).", "Together these used 28 vCPU-minutes."]}}